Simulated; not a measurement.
{"formula": "LiSr2ReN4", "space_group": "P2_1/m", "property": "band gap", "method": {"name": "HSE06, without phonons or spin–orbit coupling, but for the values that name the coupling", "program": "dft", "known_error": "In our tests on 150 semiconductors to which it gave 1 to 4 eV, HSE06 missed the measured gap by 0.3 eV on average, and was up to about 1 eV too narrow in ionic ones."}, "notes": ["The change that spin–orbit coupling makes to the gap is from HSE06 made self-consistent with it.", "Coordinates of k are in the reciprocal axes of the conventional cell."], "structure": {"cell": {"a": 6.167, "b": 5.852, "c": 6.888, "beta": 106.51}, "sites": [["Li", "2e", 0.1904, 0.25, 0.3106], ["Sr", "2e", 0.7175, 0.25, 0.4311], ["Sr", "2e", 0.7614, 0.25, 0.9432], ["Re", "2e", 0.2168, 0.25, 0.798], ["N", "2e", 0.3817, 0.25, 0.0625], ["N", "2e", 0.3994, 0.25, 0.6283], ["N", "4f", 0.0302, 0.0054, 0.7482]], "relaxed_in": "r²SCAN", "starting_structure": "a calculated one from the Materials Project"}, "values": {"band_gap_eV": 2.86, "gap_type": "direct", "valence_top_at": "Γ", "conduction_bottom_at": "Γ", "least_direct_gap_eV": 2.86, "band_gap_with_spin_orbit_eV": 2.87, "least_direct_gap_with_spin_orbit_eV": 2.87}, "ground_state": {"method": "r²SCAN", "program": "dft", "energy_above_hull_meV_per_atom": 0, "band_gap_eV": 2.2, "band_gap_with_spin_orbit_eV": 2.21, "magnetic_order": "none"}, "notes_on_the_results": {"notes": ["The valence bands are as high at a point near k = (0.48, 0, −0.28), to within 0.01 eV."]}, "run_times": {"this_property": ["HSE06 single point with band energies, 2 runs (16 atoms): 15 s (3×3×3 k-mesh, bands at 1 k-point) and 18 s (40 k-points, bands at 5 k-points) on 16 vCPUs (AMD EPYC).", "HSE06+SOC single point with band energies (16 atoms, 3×3×3 k-mesh, bands at 1 k-point): 76 s on 16 vCPUs (AMD EPYC).", "Together these used 29 vCPU-minutes."]}}